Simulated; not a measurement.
{"formula": "Mg2Al2S5", "space_group": "P-3m1", "property": "spin–orbit splittings at the band edges", "method": {"name": "r²SCAN with spin–orbit coupling", "program": "dft", "known_error": "In our tests on 11 semiconductors with no atom heavier than tellurium, r²SCAN's split-off energies were typically 5% under the measured ones (in Carrier and Wei, arXiv:cond-mat/0403409), while its gaps are usually too narrow, and its spin splittings have had only one test against measurement (Sakano et al., arXiv:1205.3005)."}, "notes": ["The bands, and so the gap, were made self-consistent with spin–orbit coupling, with no atom moved.", "The crystal has an inversion, which with time reversal keeps every level twofold, so no band's spins are split.", "The remaining notes are on the crystal's structure and ground state.", "The gap in r²SCAN+rVV10 is typically 20 to 30% too narrow, by our tests."], "values": {"r²SCAN_gap_without_the_coupling_eV": 2.47, "r²SCAN_gap_with_the_coupling_eV": 2.44, "valence_top_at": "Γ", "conduction_bottom_at": "L", "valence_spin_splitting_meV": 0, "valence_spin_splitting_coefficient_α_eV_Å": 0, "conduction_spin_splitting_meV": 0, "conduction_spin_splitting_coefficient_α_eV_Å": 0}, "structure": {"cell": {"a": 3.683, "c": 15.205}, "sites": [["Mg", "2d", "1/3", "2/3", 0.0992], ["Al", "2d", "1/3", "2/3", 0.6692], ["S", "1a", 0, 0, 0], ["S", "2d", "1/3", "2/3", 0.3934], ["S", "2d", "1/3", "2/3", 0.811]], "relaxed_in": "r²SCAN+rVV10", "starting_structure": "a calculated one, made by putting other elements into a structure from the Materials Project or the Crystallography Open Database and relaxing it with the learned potential PET-OMat"}, "ground_state": {"method": "r²SCAN+rVV10", "program": "dft", "energy_above_hull_meV_per_atom": 29, "magnetic_order": "none"}, "notes_on_the_results": {"notes": ["Without the coupling, neither edge is a threefold level that lies clear of the other bands, so no split-off energy is given."]}, "run_times": {"this_property": ["r²SCAN single point, 2 runs (9 atoms): 6 s (300 k-points) and 8 s (72 k-points) on 4 vCPUs (AMD EPYC).", "r²SCAN single point with band energies, 2 runs (9 atoms, 72 k-points): 7 s (bands at 26 k-points) and 11 s (bands at 74 k-points) on 4 vCPUs (AMD EPYC).", "r²SCAN+SOC single point with band energies (9 atoms, 72 k-points, with a search for the band edges over many further k-points): 6 s on 16 vCPUs (AMD EPYC).", "Together these used 3.7 vCPU-minutes."]}}